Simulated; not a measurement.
{"formula": "AcIBr2", "space_group": "Cmcm", "property": "electric field gradients and quadrupole couplings", "method": {"name": "r²SCAN+rVV10", "program": "dft", "known_error": "In our tests on 74 crystals, 83 quadrupole couplings of various elements lay typically 10% from the measured ones, and within 25% four times in five, though small ones can be far off."}, "notes": ["The gradients are for atoms at rest. Vzz is the tensor's principal value of largest size. A coupling is the size of eQVzz/h, for the isotope's tabulated quadrupole moment Q (Stone, IAEA, INDC(NDS)-0833, 2021).", "Spin–orbit coupling is left out, which can move the gradients at and beside I. In our tests it moved some heavy elements' by next to nothing, and Bi's in Bi₂Se₃ by over half.", "We haven't compared a gradient at Ac with measurement, so the known error doesn't cover it.", "The remaining notes are on the crystal's structure and ground state.", "The gap of a halide in r²SCAN+rVV10 is typically 25 to 35% too narrow, by our tests.", "With spin–orbit coupling a gap in r²SCAN+rVV10 is usually too narrow, so it needn't be nearer the real one than the gap without."], "caution": "The crystal's structure or ground state is in some doubt; see the notes after the results.", "values": {"sites": {"Ac": {"Vzz_1e21_V_per_m2": 12.6, "asymmetry": 0.41}, "I": {"Vzz_1e21_V_per_m2": -23.7, "asymmetry": 0.59, "isotope": "127I", "quadrupole_coupling_size_MHz": 395, "highest_NQR_line_MHz": 112}, "Br": {"Vzz_1e21_V_per_m2": -9.15, "asymmetry": 0.39, "Vzz_axis": "along b", "isotope": "79Br", "quadrupole_coupling_size_MHz": 68.3, "highest_NQR_line_MHz": 35.0}}}, "structure": {"cell": {"a": 4.768, "b": 12.095, "c": 9.397}, "sites": [["Ac", "4c", 0, 0.2619, 0.25], ["I", "4c", 0, 0.5589, 0.25], ["Br", "8f", 0, 0.148, 0.5595]], "relaxed_in": "r²SCAN+rVV10", "starting_structure": "a calculated one from the Alexandria database"}, "ground_state": {"method": "r²SCAN+rVV10", "program": "dft", "energy_above_hull_meV_per_atom": 5, "magnetic_order": "none"}, "notes_on_the_results": {"notes": ["By Löwdin's projections, Br's p orbital along the axis of Vzz holds 1.82 electrons, and the two across it 1.74 each on average. These counts move charge from anions to cations, so they compare only between sites with like neighbours, and to about 0.03 electron. In our tests an imbalance of under 0.2 electron followed the gradient poorly.", "The remaining notes are on the crystal's structure and ground state.", "The crystal's relaxation moved far from the starting structure.", "The crystal's strongest bonds, judged by their lengths, formed layers before its relaxation, and now form a three-dimensional network."]}, "run_times": {"this_property": ["r²SCAN+rVV10 single point with electric field gradients (8 atoms, 144 k-points): 31 s on 4 vCPUs (Intel Xeon).", "r²SCAN+rVV10 single point (8 atoms, 144 k-points): 32 s on 4 vCPUs (Intel Xeon).", "Together these used 4.2 vCPU-minutes."]}}